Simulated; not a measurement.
{"formula": "Ca2RhN2", "space_group": "C2/m", "property": "magnetic ground state among collinear orders", "method": {"name": "r²SCAN", "program": "dft", "known_error": "On metals with no moment on V to Ni or in an f shell in our tests, it told rightly whether a magnet has a net moment or is an antiferromagnet in 4 of 7, gave moments to 7 of 18 that have no magnetic order, and made weak magnets' moments several times too large. Its competing phases and elements may have used any of our builds. Put on one zero, their energies agreed within 0.13 meV per atom in nine of ten, but about one magnetic run in fifty ended in another state."}, "notes": ["The moments are spins alone, and a site's is that within a sphere whose radius is about 0.4 of its atom's shortest bond.", "A label such as N1 counts that element's sites, in the structure's order.", "r²SCAN can give a metal moments that are too large, or that the real one lacks, and can choose the wrong order."], "caution": "Some of these results are doubtful; see the notes after them.", "values": {"magnetic_order": "antiferromagnetic", "kind_of_order_is_decided_in_this_method": true, "net_moment_μB_per_formula_unit": 0.0, "site_moments_μB": {"Rh": [0.4, -0.4], "N1": [0.18, -0.18], "N2": [0.18, -0.18]}, "list_of_orders": [{"order": "spins opposed in none of the Rh–Rh pairs at 2.51 Å, half at 4.37 Å and none at 6.75 Å", "energy_meV_per_magnetic_atom": -7.0}, {"order": "spins opposed in none of the Rh–Rh pairs at 2.51 Å, all at 4.37 Å and none at 6.75 Å", "energy_meV_per_magnetic_atom": -6.3}, {"order": "spins opposed in none of the Rh–Rh pairs at 2.51 Å, half at 4.37 Å and all at 6.75 Å", "energy_meV_per_magnetic_atom": -5.4}, {"order": "spins opposed in none of the Rh–Rh pairs at 2.51 Å, all at 4.37 Å and all at 6.75 Å", "energy_meV_per_magnetic_atom": -5.1}, {"order": "parallel spins", "energy_meV_per_magnetic_atom": 0}, {"order": "spins opposed in all of the Rh–Rh pairs at 2.51 Å, half at 4.37 Å and none at 6.75 Å (0.3 μB on Rh)", "energy_meV_per_magnetic_atom": 3.1}, {"order": "the ground state's order (spins opposed in all of the Rh–Rh pairs at 2.51 Å, half at 4.37 Å and all at 6.75 Å)", "energy_meV_per_magnetic_atom": 3.7}]}, "structure": {"cell": {"a": 10.948, "b": 4.93, "c": 6.781, "beta": 120.54}, "sites": [["Ca", "4i", 0.0386, 0, 0.2676], ["Ca", "4i", 0.3196, 0, 0.9007], ["Rh", "4i", 0.3667, 0, 0.3884], ["N", "4i", 0.1825, 0, 0.099], ["N", "4i", 0.4778, 0, 0.7146]], "relaxed_in": "r²SCAN", "starting_structure": "a calculated one from the Alexandria database"}, "ground_state": {"method": "r²SCAN", "program": "dft", "energy_above_hull_meV_per_atom": 51}, "notes_on_the_results": {"notes": ["By their coarse meshes of k-points, the list's energies can be several meV off.", "Spins are opposed in all of the Rh–Rh pairs at 2.51 Å. The spins form (111) layers 1.6 Å apart, two up and two down.", "This is the lowest state found from 14 collinear starts. The list's distances and energies, per Rh, are from rougher runs with fewer k-points, on the structure relaxed from parallel spins. With the two compared states relaxed and with the full k-points, this state lies 14.7 meV per Rh below parallel spins. The order that is lowest in the list ends 7.2 meV per Rh above this one. The list leaves out further states, from +7.8 up.", "In its magnetic order, a distortion strains the crystal by up to 0.2%, which is averaged out in the structure that is given.", "The ground state's bands, in r²SCAN, touch or overlap only slightly, and that functional can close a real gap.", "The ground state leaves out spin–orbit coupling, which is strong on Rh, and can change or remove the moments, and with them the order and any gap."]}}